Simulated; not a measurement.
{"film": "amorphous In–Ga–Zn oxide (In:Ga:Zn = 2:1:1)", "defect": "one H in an oxygen vacancy", "method": "Plane-wave PAW DFT in VASP 6.6.1, with the potentials In_d, Ga_d_GW, Zn, O and H, at 450 eV, in a periodic amorphous cell of about 72 metal atoms, made self-consistent at the one k-point (¼, ¼, ¼). Each run begins with a rough one in PBEsol, which in a charged cell gives a BRMIX warning, as it starts from neutral atoms. Every run is a single point at a structure that r²SCAN relaxed in our DFT code, in a cell that a learned potential had quenched. A defect's structure is a minimum from a search about one site. It needn't be the lowest there, nor its charge the stable one. The cell has one defect for about 100 O, and a uniform background cancels any charge. Its O are matched to the perfect film's by the least movement, which also names any vacant site, and a distance from the defect is from the nearest of that site and its H. r²SCAN and LAK are meta-GGAs, and HSE06 is a screened hybrid. A quadrupole coupling, as NMR sees it, is C_Q = eQV_zz/h, where V_zz is the largest principal value in size of the electric field gradient at the nucleus, with the atoms at rest and no spin. η is that tensor's asymmetry, from 0 to 1, and near 1 the sign of C_Q means little. Q is 2.85783 for ²H, −25.58 for ¹⁷O, 772 for ¹¹⁵In, 107 for ⁷¹Ga and 122 for ⁶⁷Zn, in mb (Pyykkö, Mol. Phys. 116, 1328, 2018), the last good to 8%. The cores are frozen, so their polarisation is left out. The atoms described are any H, any hydroxyl's O, the nearest metal to any H on metal and, where electrons are trapped, the nearby metal or pair of metals whose spheres gain most s electrons in r²SCAN. Beside an H, those must also match the metals that hold the electrons in our DFT code. If that leaves no O or no metal, the most changed one is added, which is that within 4 Å whose 1s level the defect moves most, up or down. In, Ga and Zn count as bonded to O within 2.65, 2.35 and 2.5 Å, and to H within 2.45, 2.2 and 2.25, and H to O within 1.3.", "film's_making": "The film is modelled by 8 cubic, periodic and stoichiometric cells of 171 atoms, with no surface and no hydrogen of their own. A learned potential cooled each from a melt, at 10 K/ps from 1,900 to 700 K, at no pressure. r²SCAN relaxed the cells to zero pressure, though a cube keeps a shear stress of about 1 GPa, and aged them: it put a vacancy (neutral, and +2) or a proton at each O, or a hydride beside each metal atom, relaxed, undid that and relaxed again, and kept any form that was over 0.04 eV lower with no O–O or metal–metal bond. A wider search can still find lower ones. A sputtered or ALD film isn't made so, and its structure may differ.", "known_errors": "Against PySCF's r²SCAN with all electrons in 11 small molecules, the gradients at In, Ga and Zn were on average 10 to 12% too small with the usual potentials, and 2 to 4% with semicore ones, which free the next s and p shells. With either they were about 4% too small at O, and 3% too large at H. In four cells of amorphous InGaZnO₄, semicore potentials raised In's by 10%, Ga's by 9% and Zn's by 4%. No value here is corrected for that. In five defects' cells with the usual potentials, a cutoff of 600 eV or four k-points moved an element's in r²SCAN by under 1% on average. No larger cell was tried, and no second code has repeated a film.", "lab_check": "Against seven measured couplings of Zn, Ga and O in crystalline oxides and hydroxides, r²SCAN's median miss was 20%, which misses our bar of 15%, LAK's 20% and HSE06's 18%. r²SCAN's were 20 to 26% too small at three Ga, 43% at the one Zn, and up to 17% too large at three O. With semicore potentials, which we tried afterwards, its median miss was 18%. We found none at In or H, or in a film.", "series": "Quadrupole couplings: single H atoms in oxygen vacancies in amorphous In–Ga–Zn oxide (In:Ga:Zn = 2:1:1)", "cell": {"name": "cell 8, site 152", "atoms_with_no_defect": "In36 Ga18 Zn18 O99", "side_Å": 12.94, "film's_density_g/cm³": 6.1}, "charge": "+1", "hydrogen_is": "H on metal", "metals_about_the_vacant_site_in_the_perfect_film": "In3Zn", "atoms_within_4_Å_of_the_defect_or_described_below,_by_their_numbers_in_this_cell,_xyz_in_Å": "the vacant site: 0.13 0.19 0.14; H 170: 0.00 0.00 0.00; In 20: 1.54 -1.14 -0.10; Zn 61: -1.47 1.06 -0.63; In 33: 0.36 1.22 2.13; O 154: -0.41 2.37 0.47; In 19: 1.41 2.06 -0.69; O 108: 2.17 -0.16 1.76; O 133: 2.70 0.45 -0.97; O 167: -1.85 -0.27 -2.13; O 113: 0.36 -2.45 -1.39; O 159: -0.08 1.91 -2.14; O 139: -1.82 -2.19 0.26; Ga 41: -1.46 -2.01 -1.62; O 157: -1.72 0.55 2.56; O 153: 2.19 2.32 1.37; O 132: 1.17 -2.74 1.28; Zn 60: -0.31 0.47 -3.32; Ga 44: -0.65 -2.97 1.47; O 165: -3.20 1.73 -0.10; O 73: 0.65 0.21 3.95; Ga 52: 3.67 1.09 1.53; In 22: 1.80 -1.76 3.11", "nuclei": [{"nucleus": "²H of atom 170", "is": "an H on metal", "neighbours_(and_how_many_O_each_metal_has)": "In at 1.92 Å (5 O), Zn at 1.92 Å (4 O); nearest O at 2.45 and 2.80 Å", "C_Q_MHz": {"r²SCAN": 0.043, "LAK": 0.045, "HSE06": 0.046}, "η": {"r²SCAN": 0.18, "LAK": 0.19, "HSE06": 0.17}}, {"nucleus": "¹⁷O of atom 154", "is": "the most changed O within 4 Å", "neighbours_(and_how_many_O_each_metal_has)": "Zn at 2.01 Å (4 O), In at 2.15 Å (6 O), In at 2.16 Å (6 O), In at 2.18 Å (5 O)", "from_the_defect_Å": 2.27, "in_the_perfect_film": "In at 2.04 Å (6 O), Zn at 2.09 Å (5 O), In at 2.23 Å (6 O), In at 2.26 Å (7 O)", "moved_from_there_Å": 0.28, "in_the_perfect_film_in_r²SCAN": {"C_Q_MHz": -3.54, "η": 0.07}, "C_Q_MHz": {"r²SCAN": -2.57, "LAK": -2.49, "HSE06": -2.75}, "η": {"r²SCAN": 0.11, "LAK": 0.11, "HSE06": 0.16}}, {"nucleus": "¹¹⁵In of atom 20", "is": "the nearest metal to an H on metal", "neighbours": "O at 2.14, 2.16, 2.16, 2.18 and 2.20 Å; H at 1.92 Å; nearest metal Zn at 2.86 Å", "from_the_defect_Å": 1.92, "in_the_perfect_film": "O at 2.07, 2.15, 2.15, 2.17, 2.20 and 2.23 Å; nearest metal Zn at 2.86 Å", "moved_from_there_Å": 0.15, "in_the_perfect_film_in_r²SCAN": {"C_Q_MHz": -150, "η": 0.74}, "C_Q_MHz": {"r²SCAN": 111, "LAK": 110, "HSE06": 117}, "η": {"r²SCAN": 0.97, "LAK": 0.98, "HSE06": 0.97}}], "other_atoms_within_4_Å": {"columns": "the atom (and its neighbours), its distance from the defect in Å, C_Q in MHz in the perfect film in r²SCAN, the same here in r²SCAN, LAK and HSE06, and η here in r²SCAN", "rows": ["Zn 61 (4 O and 1 H, was 5 O) 1.92 29.7 34.7 35.5 35.1 0.02", "In 33 (6 O, was 7 O) 2.25 -166 211 209 222 0.80", "In 19 (5 O, was 6 O) 2.41 106 -99 -98 -104 0.49", "O 108 (In3Ga) 2.63 -3.90 -2.48 -2.41 -2.51 0.78", "O 133 (In3) 2.81 4.81 5.13 4.80 5.38 0.66", "O 167 (InGaZn2) 2.83 3.88 4.05 3.91 4.17 0.59", "O 113 (InGaZn2) 2.84 4.00 4.10 3.93 4.22 0.46", "O 159 (InGaZn2) 2.85 3.43 3.46 3.22 3.58 0.38", "O 139 (InGa2) 2.86 5.75 5.42 5.09 5.63 0.89", "Ga 41 (4 O) 2.97 -16.3 -14.8 -14.9 -15.4 0.95", "O 157 (In2Zn2) 3.07 2.34 2.46 2.23 2.65 0.79", "O 153 (In3Ga) 3.21 1.91 1.72 1.59 1.80 0.88", "O 132 (In3Ga) 3.24 -2.05 -1.79 -1.73 -1.81 0.44", "Zn 60 (4 O) 3.37 -30.2 -29.2 -29.4 -30.6 0.45", "Ga 44 (4 O) 3.37 17.9 17.8 17.9 18.5 0.20", "O 165 (InGaZn) 3.64 5.11 4.99 4.65 5.24 0.74", "O 73 (In2GaZn) 3.85 -3.15 -2.74 -2.56 -2.88 0.75", "Ga 52 (5 O) 3.91 16.7 14.2 14.3 14.4 0.49", "In 22 (7 O) 3.93 -255 240 237 251 0.89"]}, "run_times": ["r²SCAN ground state, with core levels and field gradients, in VASP, 2 runs (171 atoms): 481 to 1,074 s each on 16 vCPUs (AMD EPYC, Intel Xeon).", "LAK ground state, with core levels and field gradients, in VASP (171 atoms): 918 s on 16 vCPUs (AMD EPYC).", "HSE06 ground state, with core levels and field gradients, in VASP (171 atoms): 2,428 s on 16 vCPUs (AMD EPYC)."]}